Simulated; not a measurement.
{"formula": "CaCuF5", "space_group": "P2_1/c", "property": "Bader charges", "method": {"name": "r²SCAN, with Bader's analysis of the density", "program": "our DFT code", "known_error": "In our tests on over 100 crystals, our DFT code's and VASP's mean charges of an element differed by 0.01 e in the median, and by about 0.3 e at most, in perchlorates, where our DFT code's match a calculation with all the electrons."}, "notes": ["Sites are numbered by element in the order of the structure's list, and are given only where an element's atoms differ by 0.05 e or more.", "A Bader charge is not an oxidation state: in a salt it's usually smaller, and in an alloy it also counts how the atoms share the space.", "Our own script averages the atoms' charges, and gives any maximum of the density on a bond between two like atoms of a non-metal or metalloid to those atoms.", "The remaining notes are on the crystal's structure and ground state.", "r²SCAN can choose the wrong magnetic order, or give one to a crystal that really has none."], "caution": "The crystal's structure or ground state is in some doubt; see the notes after the results.", "structure": {"cell": {"a": 5.369, "b": 10.007, "c": 7.449, "beta": 109.69}, "sites": [["Ca", "4e", 0.0316, 0.0203, 0.2563], ["Cu", "4e", 0.3875, 0.2457, 0.5979], ["F", "4e", 0.0968, 0.1252, 0.551], ["F", "4e", 0.1467, 0.1119, 0.0063], ["F", "4e", 0.329, 0.6423, 0.3632], ["F", "4e", 0.3616, 0.205, 0.3407], ["F", "4e", 0.3964, 0.6006, 0.8113]], "relaxed_in": "r²SCAN", "starting_structure": "a calculated one from the Materials Project"}, "values": {"mean_charges_e": {"Ca": 1.71, "Cu": 1.79, "F": -0.7}, "charges_of_unlike_sites_e": {"F1": -0.73, "F2": -0.73, "F3": -0.69, "F4": -0.66, "F5": -0.69}, "mean_basin_volumes_Å3": {"Ca": 11.7, "Cu": 7.0, "F": 15.1}}, "ground_state": {"method": "r²SCAN", "program": "our DFT code", "energy_above_hull_meV_per_atom": 9, "magnetic_order": "antiferromagnetic"}, "notes_on_the_results": {"notes": ["The remaining notes are on the crystal's structure and ground state.", "Without a U, the gap in r²SCAN of a compound with moments on an open d shell can be several times too narrow."]}, "run_times": {"this_property": ["Our DFT code, r²SCAN single point with Bader charges (28 atoms, 108 k-points, spin-polarised): 80 s on 16 vCPUs (AMD EPYC)."]}}